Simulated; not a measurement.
{"formula": "TaVPt14", "space_group": "P4/mmm", "property": "orbital make-up of the electronic states", "method": {"name": "r²SCAN, with Löwdin's projections of the states", "program": "our DFT code", "known_error": "In our tests on 61 crystals, our DFT code and VASP agreed within 0.05 eV on a centre and 1 point on a share nine times in ten, but another choice of orbitals often changes a share by 10 to 60% of itself, and typically moves a centre by 0.1 eV, or by 0.3 for an early metal's d and 0.7 for a metal's p."}, "notes": ["Our DFT code projects the states on free atoms' orbitals, made orthogonal by Löwdin's method, and our own script averages over energy, so counts and shares are approximate.", "A shell's centre is the mean energy of the middle 80% of its filled states, over all its element's atoms, and its marks are the means around their 10% and 90% points. Its count includes its share of the bonds, so a formally empty shell has one too.", "Energies are from the Fermi level, and states are counted down to −12 eV, or −17 for Ta 5d and V 3d. A shell may have gaps between its marks, so its centre is a mean and needn't be a level. Weight in a distant band can pull a mark far out, and the centre too.", "Densities of states are of both spins, and are converged to about 5%, except beside narrow peaks and in dips. Those at the Fermi level are averaged over about 0.1 eV, so beside a steep edge they take in its tail.", "The rest of the states lies in shells that aren't named, such as most elements' outer s, or in no orbital, as between the atoms. Most metals' empty p shells aren't projected on, so their neighbours' counts and shares take in part of that weight.", "These states are calculated without spin–orbit coupling, which would split Pt 5d and Ta 5d.", "The remaining notes are on the crystal's structure and ground state.", "r²SCAN can give a metal moments that are too large, or that the real one lacks, and can choose the wrong order."], "values": {"filled_shells": {"Ta 5d": {"electrons_per_atom": 3.7, "centre_eV": -4.08, "lower_mark_eV": -6.8, "upper_mark_eV": -1.1}, "V 3d": {"electrons_per_atom": 3.7, "centre_eV": -2.34, "lower_mark_eV": -5.8, "upper_mark_eV": -0.3}, "Pt 5d": {"electrons_per_atom": 8.9, "centre_eV": -3.56, "lower_mark_eV": -6.2, "upper_mark_eV": -0.8}}, "states_at_the_fermi_level_per_eV_per_atom": 0.94, "mean_states_per_eV_per_atom_in_ranges_from_the_fermi_level": {"−1.5 to 0 eV": 1.06, "−0.3 to 0 eV": 1.1, "0 to 0.3 eV": 0.85, "0 to 1.5 eV": 0.59}, "shares_at_the_fermi_level_percent": {"Pt 5d": 81, "V 3d": 10, "Ta 5d": 2, "the rest": 6}, "states_at_the_fermi_level_per_eV_per_atom_of_its_element": {"Ta 5d": 0.29, "V 3d": 1.52, "Pt 5d": 0.87}}, "structure": {"cell": {"a": 5.545, "c": 7.929}, "sites": [["Ta", "1a", 0, 0, 0], ["V", "1c", 0.5, 0.5, 0], ["Pt", "1b", 0, 0, 0.5], ["Pt", "1d", 0.5, 0.5, 0.5], ["Pt", "2e", 0, 0.5, 0.5], ["Pt", "2f", 0, 0.5, 0], ["Pt", "8r", 0.2512, 0.2512, 0.241]], "relaxed_in": "r²SCAN", "starting_structure": "a calculated one from the Alexandria database"}, "ground_state": {"method": "r²SCAN", "program": "our DFT code", "energy_above_hull_meV_per_atom": 35, "magnetic_order": "antiferromagnetic"}, "notes_on_the_results": {"notes": ["Within 1.5 eV of the Fermi level the density of states, per eV and atom and averaged over about 0.1 eV, is highest (1.21) at −0.45 eV. Within 1.5 eV of the Fermi level it is lowest (0.35) at +0.55 eV."]}, "run_times": {"this_property": ["Our DFT code, r²SCAN single point with density of states (32 atoms, 147 k-points, 720-point k-mesh for the density of states, spin-polarised): 3.1 min on 16 vCPUs (Intel Xeon)."]}}